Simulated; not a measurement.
{"formula": "KCuZrSe3", "space_group": "Cmcm", "property": "point defect", "of": {"defect": "Cu vacancy"}, "method": {"name": "r²SCAN supercell at one k-point, searched from several starting structures in PBEsol, corrected for its size, and set against HSE06's band edges", "program": "VASP 6.6.1, with our DFT code for the band edges and the permittivity, and pydefect 0.10.1 for the correction"}, "notes": ["The remaining notes are on the crystal's structure and ground state.", "r²SCAN puts Cu's and Ag's filled d levels too high, so such a compound's gap is typically 0.6 to 1.1 eV too narrow, and can close."], "caution": "Some of these results are doubtful; see the notes after them.", "structure": {"cell": {"a": 3.898, "b": 14.682, "c": 10.206}, "sites": [["K", "4c", 0, 0.2519, 0.25], ["Cu", "4c", 0, 0.5328, 0.25], ["Zr", "4a", 0, 0, 0], ["Se", "4c", 0, 0.9328, 0.25], ["Se", "8f", 0, 0.3765, 0.5541]], "relaxed_in": "r²SCAN", "starting_structure": "a calculated one from the Materials Project"}, "values": {"host_band_gap_eV": 1.01, "stable_charges": [0, -1], "transition_levels": [{"charges": "0/-1", "above_valence_band_eV": 0.0, "below_conduction_band_eV": 1.01, "kind": "shallow acceptor"}], "formation_energy_with_fermi_level_at_valence_band_top_eV": {"0": 0.38, "-1": 0.38}, "formation_energy_with_fermi_level_in_mid_gap_eV": -0.12, "growth_for_these_energies": {"favours_the_defect": "most", "chemical_potentials_from_elements_at_0_K_eV": {"Cu": -0.7}, "in_equilibrium_with": ["solid KZr₂Se₆ (structure by analogy)", "solid K₂ZrSe₃ (structure by analogy)"]}, "opposite_growth": {"chemical_potentials_from_elements_at_0_K_eV": {"Cu": 0.0}, "in_equilibrium_with": ["elemental Cu"], "adds_to_formation_energy_eV": 0.7}}, "ground_state": {"method": "r²SCAN", "program": "our DFT code", "energy_above_hull_meV_per_atom": 0, "magnetic_order": "none"}, "notes_on_the_results": {"notes": ["Charges from +1 to −1 were calculated, in a supercell of 60 atoms whose images lie 10.2 Å apart. There, at one mean-value k-point, away from Γ, VASP relaxed six defect structures with PBEsol, and then, with r²SCAN, the best at each charge that the defect held. A relaxation stops, often at its first step in the second functional, once it is predicted to gain under 4 meV more in the first or 8 meV in the second, and that gain is counted. One that runs out of steps may have up to 50 meV left. The size correction (after Kumagai and Oba) uses a static permittivity of 8 to 137 by axis, from our DFT code's perturbation theory with r²SCAN. That functional gives this crystal a direct gap of only 0.51 eV, so the permittivity is a rough one, from a coarse k-mesh that avoids the points of high symmetry.", "Aligned by the mean electrostatic potential, HSE06's valence-band top lies 0.39 eV below r²SCAN's, and its conduction-band bottom 0.11 eV above r²SCAN's, whose gap is 0.51 eV with the supercell's settings. Unless it is said below, a deep level stays put while those edges move, so its depth changes by that edge's shift.", "The level (0/−1) is shallow: no deeper state of its hole was found by a search that began in PBEsol, and a hydrogen-like model with a calculated band mass of 0.44 free-electron masses binds it by under 0.01 eV.", "At a charge of −1, its 4 nearest Se (at first 2.40 to 2.44 Å away) move by under 0.05 Å on average.", "With the Fermi level less than 0.63 eV below the conduction-band bottom its energy is below zero, so it would form until it had pushed the Fermi level back."], "on_the_method": {"known_error": "This sort of defect wasn't checked systematically, but donors' levels deeper than 0.1 eV were 0.4 eV from measured ones on average, and anion vacancies' 0.6 eV; formation energies were 0.5 eV off for Schottky and Frenkel pairs, nearly all in halides, and a like calculation of neutral oxygen vacancies was 0.8 eV off."}}, "run_times": {"this_property": ["Our DFT code, r²SCAN single point (12 atoms, 48 k-points): 15 s on 4 vCPUs (Intel Xeon Platinum 8488C).", "Our DFT code, HSE06 single point with band energies (12 atoms, 81 k-points, bands at 3 k-points): 5.0 min on 16 vCPUs (Intel Xeon).", "Our DFT code, r²SCAN single point with band energies (12 atoms, 81 k-points, bands at 4 k-points): 9 s on 4 vCPUs (AMD EPYC).", "Our DFT code, r²SCAN DFPT permittivity and Born charges with their ground state (12 atoms, 48 k-points): 2.6 min on 16 vCPUs (AMD EPYC).", "Our DFT code, r²SCAN DFPT Γ-point phonons with their ground state (12 atoms, 48 k-points): 41 min on 16 vCPUs (Intel Xeon).", "pydefect, finite-size charge corrections, 5 runs: 3 to 4 s each on 4 vCPUs (AMD EPYC), summing to 16 s.", "Its runs, timed or not, include those on the perfect crystal, and any on an element, but not those behind its hull of competing phases."]}}